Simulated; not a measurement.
{"formula": "LiTlAl2Br8", "space_group": "P-3", "property": "orbital make-up of the electronic states", "method": {"name": "r²SCAN+rVV10, with Löwdin's projections of the states", "program": "our DFT code", "known_error": "In our tests on 61 crystals, our DFT code and VASP agreed within 0.05 eV on a centre and 1 point on a share nine times in ten, but another choice of orbitals often changes a share by 10 to 60% of itself, and typically moves a centre by 0.1 eV, or by 0.3 for an early metal's d and 0.7 for a metal's p."}, "notes": ["Our DFT code projects the states on free atoms' orbitals, made orthogonal by Löwdin's method, and our own script averages over energy, so counts and shares are approximate.", "A shell's centre is the mean energy of the middle 80% of its filled states, over all its element's atoms, and its marks are the means around their 10% and 90% points. Its count includes its share of the bonds, so a formally empty shell has one too.", "Energies are from the valence-band top, and states are counted down to −17 eV. A shell may have gaps between its marks, so its centre is a mean and needn't be a level. Weight in a distant band can pull a mark far out, and the centre too.", "The shares of the highest filled and the lowest empty state are means over any states that are degenerate with them. Those within 0.3 eV can differ, since a flatter band nearby can outweigh that state.", "The rest of the states lies in shells that aren't named, such as most elements' outer s, or in no orbital, as between the atoms. Most metals' empty p shells aren't projected on, so their neighbours' counts and shares take in part of that weight.", "These states are calculated without spin–orbit coupling, which would split Br 4p and Tl 6p.", "The remaining notes are on the crystal's structure and ground state.", "Without spin–orbit coupling, the gap in r²SCAN+rVV10 of a halide of Tl or Pb is typically about 10% too narrow.", "With spin–orbit coupling a gap in r²SCAN+rVV10 is usually too narrow, so it needn't be nearer the real one than the gap without."], "structure": {"cell": {"a": 6.579, "c": 9.374}, "sites": [["Li", "1a", 0, 0, 0], ["Tl", "1b", 0, 0, 0.5], ["Al", "2d", "1/3", "2/3", 0.2496], ["Br", "2d", "1/3", "2/3", 0.4952], ["Br", "6g", 0.0007, 0.3291, 0.1752]], "relaxed_in": "r²SCAN+rVV10", "starting_structure": "a calculated one from the Alexandria database"}, "values": {"filled_shells": {"Tl 6s": {"electrons_per_atom": 2.0, "centre_eV": -3.26, "lower_mark_eV": -3.9, "upper_mark_eV": -0.8}, "Tl 6p": {"electrons_per_atom": 0.6, "centre_eV": null, "lower_mark_eV": null, "upper_mark_eV": -0.5}, "Al 3p": {"electrons_per_atom": 1.6, "centre_eV": null, "lower_mark_eV": null, "upper_mark_eV": -1.6}, "Br 4p": {"electrons_per_atom": 5.4, "centre_eV": -1.33, "lower_mark_eV": -3.3, "upper_mark_eV": -0.2}}, "shares_within_0.3_eV_of_the_valence_band_top_percent": {"Br 4p": 98, "the rest": 1}, "shares_within_0.3_eV_of_the_conduction_band_bottom_percent": {"Tl 6p": 81, "Br 4p": 7, "Al 3p": 2, "the rest": 10}, "shares_of_the_highest_filled_state_percent": {"Br 4p": 99, "the rest": 1}, "shares_of_the_lowest_empty_state_percent": {"Tl 6p": 70, "Al 3p": 7, "Br 4p": 4, "the rest": 18}}, "ground_state": {"method": "r²SCAN+rVV10", "program": "our DFT code", "energy_above_hull_meV_per_atom": 5, "magnetic_order": "none"}, "notes_on_the_results": {"notes": ["Part of Tl 6p lies far down, among the s bands, which pull its lower mark down to −13.8 eV, and can pull its centre too, which comes out at −2.95 eV, so neither is given as a value.", "Part of Al 3p lies far down, among the s bands, which pull its lower mark down to −13.7 eV, and can pull its centre too, which comes out at −6.34 eV, so neither is given as a value."]}, "run_times": {"this_property": ["Our DFT code, r²SCAN+rVV10 single point with density of states (12 atoms, 75 k-points, 600-point k-mesh for the density of states): 19 s on 16 vCPUs (Intel Xeon)."]}}